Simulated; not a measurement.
{"formula": "Rb2SnBr6", "space_group": "Fm-3m", "property": "the gap, split-off energies, and Rashba and valley splittings of an insulator", "method": {"name": "a study of the band edges with spin–orbit coupling, starting from the crystal as relaxed in r²SCAN+rVV10", "program": "dft", "settings": {"functional": "r2SCAN"}, "run_in": "r²SCAN with spin–orbit coupling", "as_run": ["The DFT code calculated the crystal again in r²SCAN with spin–orbit coupling, self-consistently and with no atom moved."], "in_general": "The DFT code finds the band edges self-consistently with spin–orbit coupling, on the ground state's structure. A Rashba or other linear coefficient is half the slope at which the spins' branches part, from where time reversal joins them. In r²SCAN, split-off energies lie typically 5% under the measurements in Carrier and Wei (arXiv:cond-mat/0403409). One giant Rashba splitting matches Sakano's photoemission (arXiv:1205.3005). The gaps are too narrow. The DFT code gives the levels and spins. Our own scripts take their differences and slopes, and take the crystal field out of a split-off energy by Hopfield's model."}, "notes": ["The DFT code calculated the crystal again in r²SCAN with spin–orbit coupling, self-consistently and with no atom moved.", "The crystal has an inversion, which with time reversal keeps every level twofold, so no band's spins are split."], "values": {"band_gap_with_spin–orbit_coupling_in_r²SCAN_in_eV": 1.49, "split-off_energy_of_the_valence_edge_in_r²SCAN_in_eV": 0.317, "spin_splitting_at_the_valence_edge_in_r²SCAN_in_meV": 0, "linear_coefficient_of_the_valence_edge's_spin_splitting_in_r²SCAN_in_eV_Å": 0, "share_of_Rashba's_pattern_in_the_valence_edge's_spins_in_r²SCAN_in_%": 0, "share_of_the_valence_edge's_spins_on_one_axis_in_r²SCAN_in_%": null, "overall_share_of_the_valence_edge's_spins_on_one_axis_in_r²SCAN_in_%": null, "split-off_energy_of_the_conduction_edge_in_r²SCAN_in_eV": null, "spin_splitting_at_the_conduction_edge_in_r²SCAN_in_meV": 0, "linear_coefficient_of_the_conduction_edge's_spin_splitting_in_r²SCAN_in_eV_Å": 0, "share_of_Rashba's_pattern_in_the_conduction_edge's_spins_in_r²SCAN_in_%": 0, "share_of_the_conduction_edge's_spins_on_one_axis_in_r²SCAN_in_%": null, "overall_share_of_the_conduction_edge's_spins_on_one_axis_in_r²SCAN_in_%": null, "valley_splitting_of_the_valence_edge_in_r²SCAN_in_meV": 0}, "structure": {"cell": {"a": 10.588}, "sites": [["Rb", "8c", 0.25, 0.25, 0.25], ["Sn", "4a", 0, 0, 0], ["Br", "24e", 0.2468, 0, 0]], "relaxed_in": "r²SCAN+rVV10", "starting_structure": "a calculated one from the Materials Project"}, "notes_on_the_results": {"notes": ["Band gap with the coupling: 1.49 eV, direct, at Γ, against 1.58 eV without it.", "Without the coupling, the valence edge at Γ is a threefold level. With it, the edge there is fourfold, counting spins, and a twofold level lies 317 meV lower, which is the split-off energy.", "Without the coupling, the conduction edge isn't a threefold level that lies clear of the other bands, so it gets no split-off energy."]}, "run_times": {"this_calculation": ["r²SCAN single point, 2 runs (9 atoms): 6 s (3×3×3 k-mesh) and 6 s (5×5×5 k-mesh) on 4 vCPUs (AMD EPYC).", "r²SCAN single point with band energies, 2 runs (9 atoms, 3×3×3 k-mesh): 4 s (bands at 2 k-points) and 7 s (bands at 20 k-points) on 4 vCPUs (AMD EPYC).", "r²SCAN+SOC single point with band energies (9 atoms, 3×3×3 k-mesh, with a search for the band edges over many further k-points): 6 s on 16 vCPUs (AMD EPYC).", "Together these used 3.1 vCPU-minutes."]}}